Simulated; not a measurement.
{"formula": "In2Si2O7", "space_group": "Fd-3m", "property": "relaxed structure and formation energy", "method": {"name": "r²SCAN", "program": "dft", "known_error": "On oxides and halides in our tests, it missed measured formation enthalpies by 0.07 eV per atom and volumes by 1% on average. Its competing phases and elements may have used any of our builds. Put on one zero, their energies agreed within 0.13 meV per atom in nine of ten, but about one magnetic run in fifty ended in another state."}, "notes": ["A learned potential took the relaxation's first steps, and DFT finished it. No distortion of lower symmetry was looked for, except any that an order of spins or orbitals brings, so the crystal may be unstable against one.", "The hull is built from a list of measured and predicted phases of these elements, in the same method. Most of those were relaxed by a learned potential and then loosely by DFT, which in a few left the potential's cell as it was.", "A label such as O1 counts that element's sites, in the structure's order.", "The formation energy is relative to tetragonal In, diamond Si and O₂ molecules.", "A real form can lie above another if it is made at high pressure or temperature. DFT can also misrank two forms, as r²SCAN puts rutile above anatase, and hcp Co above bcc.", "The gap in r²SCAN is typically 20 to 30% too narrow, by our tests."], "values": {"formation_energy_eV_per_atom": -2.398, "energy_above_hull_meV_per_atom": 113, "cohesive_energy_eV_per_atom": 5.49, "band_gap_eV": 2.67, "gap_is_direct": false, "least_direct_gap_eV": 3.16, "density_g_per_cm3": 6.3, "volume_Å3_per_atom": 9.53, "magnetic_order": "none", "dimensions_of_bonding": 3, "is_polar": false, "nearest_neighbours_Å": {"Si–O": 1.8, "In–O": 2.04}, "neighbours": {"In": "8 O (2 at 2.04 and 6 at 2.37 Å, the nearest two 180° apart)", "Si": "6 O at 1.80 Å [SiO₆ octahedron, angles 87 to 93°]", "O1": "4 In at 2.04 Å", "O2": "2 Si at 1.80 Å (136° apart) and 2 In at 2.37 Å"}, "shortest_distances_of_other_pairs_Å": {"In–In": 3.33, "In–Si": 3.33, "Si–Si": 3.33}, "lowest_mixture_of_other_formulas": [{"formula": "SiO2", "space_group": "P3_221", "share_of_atoms": 0.545, "formation_energy_eV_per_atom": -3.021, "structure_is_from": "the Materials Project"}, {"formula": "In2O3", "space_group": "Ia-3", "share_of_atoms": 0.455, "formation_energy_eV_per_atom": -1.851, "structure_is_from": "the Materials Project"}], "energy_above_that_mixture_meV_per_atom": 91}, "measured": ["The calculation began from the structure of COD 1527984 (Journal of Solid State Chemistry 20, 219, 1977).", "Measured on In2Si2O7 (C2/m): density 5112 kg/m³.", "Measured on In2Si2O7 (C2/m): density 5.112 g/cm³.", "Measured on In2Si2O7 (C2/m): volume 11.89 Å³/atom (300 K, diffraction)."], "structure": {"origin_choice": 2, "cell": {"a": 9.432}, "sites": [["In", "16c", 0, 0, 0], ["Si", "16d", 0.5, 0.5, 0.5], ["O", "8a", 0.125, 0.125, 0.125], ["O", "48f", 0.4289, 0.125, 0.125]], "relaxed_in": "r²SCAN", "before_relaxation": {"source": "a measured one from the Crystallography Open Database", "space_group": "Fd-3m", "origin_choice": 2, "cell": {"a": 9.413}, "sites": [["In", "16c", 0, 0, 0], ["Si", "16d", 0.5, 0.5, 0.5], ["O", "8a", 0.125, 0.125, 0.125], ["O", "48f", 0.4272, 0.125, 0.125]]}}, "notes_on_the_results": {"notes": ["Through its 8 O, In shares edges with 6 In and 6 Si. Through its 6 O, Si shares edges with 6 In, and corners with 6 Si (Si–O–Si 136°).", "The crystal lies 113 meV per atom above another structure of this formula, a measured one (COD 8101227) in space group C2/m. That structure has a formation energy of −2.511 eV per atom and 12.0 Å³ per atom, and is listed with 11 atoms in its primitive cell. On its own mesh of k-points, that structure's gap is 3.6 eV in r²SCAN.", "The relaxed crystal is itself among the listed phases, one from the Materials Project, and the Materials Project or the COD lists a sample in its space group.", "No moments survive from a start with parallel spins.", "The band gap is indirect, from X to Γ. The least direct gap lies at Γ."]}, "run_times": {"relaxation_and_ground_state": ["The learned potential PET-MAD, first guess at the structure, which DFT may not use (22 atoms): 11 s on 4 vCPUs (AMD EPYC).", "r²SCAN single point, 2 runs (22 atoms): 8 s (6×6×6 k-mesh) and 10 s (4×4×4 k-mesh, spin-polarised) on 4 vCPUs (AMD EPYC).", "r²SCAN relaxation (22 atoms, 4×4×4 k-mesh, 5 steps): 8 s on 4 vCPUs (AMD EPYC).", "r²SCAN single point with band energies, 3 runs (22 atoms, 4×4×4 k-mesh): from 8 s (bands at 12 k-points) to 9 s (bands at 11 k-points) on 4 vCPUs (AMD EPYC), summing to 26 s.", "Together these used 4.2 vCPU-minutes."]}}